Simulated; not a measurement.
{"material": "YGa₆ on 3C-SiC(001)", "family": "contacts to silicon carbide", "design": {"semiconductor": "3C-SiC", "face": "(001)", "contact": "YGa6"}, "name": "YGa₆ on 3C-SiC(001)", "semiconductor": "3C-SiC", "semiconductor_face": "(001)", "contact": "YGa6", "contact_structure": "relaxed from COD 1523759", "contact_space_group": "P4/nbm", "spin": "none, so any magnetic order is left out", "terminating_element": null, "segregated_element": null, "method": "Periodic cells of alternating semiconductor and contact, each with two interfaces and its own orientation of the contact, which takes the strain. The learned potential PET-MAD chose each cell's endings and arrangement. Our DFT code then relaxed all but the semiconductor's middle in r²SCAN (PAW, 480 eV). A barrier joins r²SCAN's Fermi level to the bulk's HSE06 band edges through the electrostatic potential in that middle, with spin–orbit coupling in the valence edge. It and the interface energy are means of the cell's two interfaces. The interface energy is against the bulk semiconductor and the strained contact, whose strain energy is the learned potential's, at the chemical potentials given, which are in the middle of any range that is left free, and against the pure element for any added atoms. That with no reservoir has each cell at the potentials that favour it least, of those that the two crystals allow. A relaxation has settled once its forces are under 0.12 eV/Å and the next step promises under 0.03 eV, or once they are under 0.35 eV/Å and two steps have gained under 0.03 eV.", "check_against_measurements": {"summary": "This method failed its comparison with measurements on such contacts. Against 8 published barriers of cleanly laid or reacted contacts on bare 6H-SiC, it was 0.39 eV off (root mean square), and 0.18 eV too high on average. Seven more, on oxygen-covered 3C-SiC, were 0.71 eV too low. Over all 15, the difference between two contacts was 0.51 eV off, which is worse than the 0.41 eV of predicting none, and had the right sign in only 12 of 23 pairs that differ by 0.2 eV or more. Most compounds, and interface energies, are unchecked. The calculated gaps are 0.11 to 0.14 eV under the measured ones in Hara's thesis (Kyoto University). So these values are this method's, and aren't known to be a real contact's.", "properties": {}}, "notes": ["every interface is clean and at 0 K; the search lets the outer 3 to 4 Å of each crystal mix, which for a reactive metal can take up most or all of the contact, as that may be only 11 Å thick", "the search is short and can miss the lowest arrangement, and the barriers have no image lowering or band bending", "the k-mesh is shifted to leave out the zone's centre, so states at a band's very edge aren't sampled; a negative barrier means that the Fermi level lies in the band, and its size is rough", "VASP supplied the band edges' small steps from the k-mesh to the true extrema, and the spin–orbit shift"], "electron_barrier_eV": 0.37, "hole_barrier_eV": 1.85, "hse06_band_gap_eV": 2.22, "interface_energy_J_per_m2": 1.35, "interface_energy_with_no_reservoir_J_per_m2": 1.83, "values_are": "means over the cells", "cells_without_a_result": 0, "barrier_standard_error_eV": 0.19, "barrier_standard_error_is": "from the 0.27 eV by which such a contact's cells usually scatter", "chemical_potentials_against_the_elements_eV": {"Si": -0.36, "C": -0.36, "Y": -1.23, "Ga": -0.2}, "cells": [{"contact_face": "(001)", "contact_strains_percent": [3.8, 3.8], "area_angstrom2": 37.9, "formula": "C36Ga28Si40Y6", "electron_barrier_eV": 0.41, "hole_barrier_eV": 1.81, "interface_energy_J_per_m2": 1.11, "k_mesh": [4, 4, 1], "largest_force_eV_per_angstrom": 0.054, "relaxation_settled": true, "thickest_mixed_layer_angstrom": 0.0, "contact_atoms": 34, "contact_atoms_over_3.6_angstrom_from_the_semiconductors": 26, "structure_from_the_learned_potential": {"lattice_angstrom": [[6.157, 0.0, 0.0], [0.0, 6.157, 0.0], [3.106, -3.017, 40.074]], "species": ["Ga", "Ga", "Y", "Y", "Ga", "Ga", "Si", "Si", "Si", "Si", "C", "C", "C", "C", "Si", "Si", "Si", "Si", "C", "C", "C", "C", "Si", "Si", "Si", "Si", "C", "C", "C", "C", "Si", "Si", "Si", "Si", "C", "C", "C", "C", "Si", "Si", "Si", "Si", "C", "C", "C", "C", "Si", "Si", "Si", "Si", "C", "C", "C", "C", "Si", "Si", "Si", "Si", "C", "C", "C", "C", "Si", "Si", "Si", "Si", "C", "C", "C", "C", "Si", "Si", "Si", "Si", "C", "C", "C", "C", "Si", "Si", "Si", "Si", "Ga", "Ga", "Y", "Y", "Ga", "Ga", "Ga", "Ga", "Ga", "Ga", "Ga", "Ga", "Ga", "Ga", "Ga", "Ga", "Y", "Y", "Ga", "Ga", "Ga", "Ga", "Ga", "Ga", "Ga", "Ga", "Ga", "Ga"], "cartesian_positions_angstrom": [[3.064, 4.487, -14.357], [6.141, 1.408, -14.356], [-0.017, 4.607, -13.228], [3.057, 1.529, -13.228], [3.078, 4.699, -12.003], [6.159, 1.621, -12.002], [4.871, 4.622, -10.343], [1.794, 1.542, -10.342], [1.284, 4.62, -10.344], [4.363, 1.542, -10.345], [1.539, 3.082, -9.264], [1.538, 6.161, -9.265], [4.618, 3.082, -9.265], [4.618, 0.004, -9.265], [3.079, 3.106, -8.172], [6.157, 0.028, -8.171], [6.157, 3.061, -8.171], [3.079, 6.14, -8.172], [-0.001, 4.622, -7.098], [3.078, 1.544, -7.098], [3.077, 4.622, -7.071], [-0.001, 1.544, -7.07], [4.613, 1.541, -5.989], [4.622, 4.62, -5.99], [1.535, 4.62, -5.989], [1.543, 1.541, -5.989], [1.539, 0.002, -4.901], [1.539, 3.081, -4.901], [4.618, 0.001, -4.901], [4.618, 3.081, -4.901], [3.079, 3.079, -3.81], [3.079, 0.0, -3.81], [6.157, 3.079, -3.81], [6.157, 0.0, -3.81], [3.079, 4.618, -2.721], [3.079, 1.539, -2.721], [6.157, 4.618, -2.721], [6.157, 1.539, -2.721], [4.618, 1.539, -1.633], [4.618, 4.618, -1.633], [1.539, 1.539, -1.633], [1.539, 4.618, -1.633], [4.618, 3.079, -0.544], [4.618, 0.0, -0.544], [1.539, 3.079, -0.544], [1.539, 0.0, -0.544], [0.0, 0.0, 0.544], [0.0, 3.079, 0.544], [3.079, 0.0, 0.544], [3.079, 3.079, 0.544], [0.0, 1.539, 1.633], [0.0, 4.618, 1.633], [3.079, 1.539, 1.633], [3.079, 4.618, 1.633], [1.539, 4.618, 2.721], [1.539, 1.539, 2.721], [4.618, 4.618, 2.721], [4.618, 1.539, 2.721], [1.539, 0.0, 3.81], [1.539, 3.079, 3.81], [4.618, 0.0, 3.81], [4.618, 3.079, 3.81], [3.079, 3.072, 4.898], [3.079, 0.002, 4.898], [6.158, 3.081, 4.898], [6.158, -0.007, 4.898], [3.078, 4.616, 5.978], [6.157, 1.537, 5.977], [0.0, 4.615, 6.007], [3.08, 1.536, 6.006], [1.516, 1.535, 7.08], [4.594, 4.613, 7.081], [1.563, 4.613, 7.082], [4.642, 1.535, 7.082], [1.54, 3.074, 8.175], [1.539, -0.002, 8.174], [4.618, 6.152, 8.174], [4.619, 3.075, 8.175], [3.079, 2.811, 9.249], [6.156, 5.889, 9.249], [3.078, 0.247, 9.253], [0.0, 3.325, 9.253], [3.089, 4.605, 10.909], [-0.004, 1.526, 10.908], [3.081, 1.569, 12.158], [6.168, 4.646, 12.157], [3.1, 4.701, 13.269], [6.158, 1.623, 13.269], [4.394, 2.811, 14.656], [4.847, 5.909, 14.652], [1.765, 2.818, 14.643], [1.321, 5.885, 14.647], [1.938, 0.549, 16.882], [1.154, 3.64, 16.876], [4.742, 3.281, 17.034], [4.512, 0.2, 17.036], [3.009, 4.576, 18.291], [0.089, 1.502, 18.289], [3.118, 1.569, 19.514], [6.141, 4.649, 19.512], [3.066, 4.734, 20.697], [6.197, 1.655, 20.696], [4.406, 2.813, 22.023], [4.851, 5.9, 22.021], [1.83, 2.743, 22.06], [1.269, 5.813, 22.063], [1.81, 0.376, 24.34], [1.293, 3.454, 24.341], [4.881, 3.434, 24.342], [4.38, 0.352, 24.345]]}, "structure_relaxed_in_r2scan": {"lattice_angstrom": [[6.157, 0.0, 0.0], [0.0, 6.157, 0.0], [3.091, -2.943, 40.075]], "species": ["Ga", "Ga", "Y", "Y", "Ga", "Ga", "Si", "Si", "Si", "Si", "C", "C", "C", "C", "Si", "Si", "Si", "Si", "C", "C", "C", "C", "Si", "Si", "Si", "Si", "C", "C", "C", "C", "Si", "Si", "Si", "Si", "C", "C", "C", "C", "Si", "Si", "Si", "Si", "C", "C", "C", "C", "Si", "Si", "Si", "Si", "C", "C", "C", "C", "Si", "Si", "Si", "Si", "C", "C", "C", "C", "Si", "Si", "Si", "Si", "C", "C", "C", "C", "Si", "Si", "Si", "Si", "C", "C", "C", "C", "Si", "Si", "Si", "Si", "Ga", "Ga", "Y", "Y", "Ga", "Ga", "Ga", "Ga", "Ga", "Ga", "Ga", "Ga", "Ga", "Ga", "Ga", "Ga", "Y", "Y", "Ga", "Ga", "Ga", "Ga", "Ga", "Ga", "Ga", "Ga", "Ga", "Ga"], "cartesian_positions_angstrom": [[3.071, 4.478, -14.419], [6.161, 1.398, -14.419], [-0.002, 4.611, -13.205], [3.074, 1.533, -13.205], [3.077, 4.624, -12.043], [6.159, 1.546, -12.043], [4.835, 4.621, -10.365], [1.757, 1.542, -10.364], [1.322, 4.621, -10.365], [4.401, 1.542, -10.366], [1.539, 3.081, -9.275], [1.539, 6.16, -9.275], [4.618, 3.081, -9.276], [4.617, 0.003, -9.276], [3.078, 3.105, -8.179], [6.156, 0.026, -8.179], [6.157, 3.056, -8.178], [3.078, 6.134, -8.178], [-0.0, 4.619, -7.1], [3.078, 1.541, -7.1], [3.078, 4.619, -7.072], [-0.0, 1.541, -7.072], [4.613, 1.541, -5.993], [4.622, 4.619, -5.993], [1.534, 4.619, -5.993], [1.544, 1.541, -5.993], [1.539, 0.001, -4.902], [1.539, 3.08, -4.902], [4.618, 0.001, -4.902], [4.618, 3.08, -4.902], [3.079, 3.079, -3.81], [3.079, 0.0, -3.81], [6.157, 3.079, -3.81], [6.157, 0.0, -3.81], [3.079, 4.618, -2.721], [3.079, 1.539, -2.721], [6.157, 4.618, -2.721], [6.157, 1.539, -2.721], [4.618, 1.539, -1.633], [4.618, 4.618, -1.633], [1.539, 1.539, -1.633], [1.539, 4.618, -1.633], [4.618, 3.079, -0.544], [4.618, 0.0, -0.544], [1.539, 3.079, -0.544], [1.539, 0.0, -0.544], [0.0, 0.0, 0.544], [0.0, 3.079, 0.544], [3.079, 0.0, 0.544], [3.079, 3.079, 0.544], [0.0, 1.539, 1.633], [0.0, 4.618, 1.633], [3.079, 1.539, 1.633], [3.079, 4.618, 1.633], [1.539, 4.618, 2.721], [1.539, 1.539, 2.721], [4.618, 4.618, 2.721], [4.618, 1.539, 2.721], [1.539, 0.0, 3.81], [1.539, 3.079, 3.81], [4.618, 0.0, 3.81], [4.618, 3.079, 3.81], [3.079, 3.072, 4.902], [3.079, 0.003, 4.902], [6.157, 3.081, 4.902], [6.157, -0.006, 4.902], [3.078, 4.615, 5.981], [6.157, 1.537, 5.981], [-0.0, 4.615, 6.008], [3.078, 1.537, 6.009], [1.515, 1.534, 7.087], [4.594, 4.612, 7.086], [1.564, 4.613, 7.087], [4.642, 1.534, 7.087], [1.542, 3.073, 8.184], [1.54, -0.006, 8.184], [4.619, 6.151, 8.184], [4.619, 3.073, 8.183], [3.08, 2.854, 9.275], [6.158, 5.932, 9.275], [3.079, 0.208, 9.273], [0.002, 3.287, 9.273], [3.087, 4.607, 10.949], [-0.006, 1.529, 10.949], [3.088, 1.527, 12.118], [6.154, 4.606, 12.118], [3.089, 4.675, 13.333], [6.167, 1.597, 13.332], [4.438, 2.834, 14.638], [4.801, 5.93, 14.636], [1.785, 2.753, 14.664], [1.298, 5.818, 14.666], [1.94, 0.509, 16.886], [1.151, 3.592, 16.888], [4.67, 3.189, 17.055], [4.583, 0.106, 17.057], [2.999, 4.58, 18.285], [0.095, 1.502, 18.284], [3.142, 1.588, 19.509], [6.111, 4.666, 19.51], [3.024, 4.779, 20.709], [6.232, 1.7, 20.708], [4.51, 3.0, 21.96], [4.745, 6.081, 21.96], [1.885, 2.746, 22.082], [1.212, 5.823, 22.083], [1.81, 0.46, 24.334], [1.289, 3.541, 24.333], [4.881, 3.516, 24.33], [4.376, 0.438, 24.33]]}}, {"contact_face": "(101)", "contact_strains_percent": [3.8, -3.5], "area_angstrom2": 56.9, "formula": "C60Ga30Si66Y5", "electron_barrier_eV": 0.33, "hole_barrier_eV": 1.89, "interface_energy_J_per_m2": 1.6, "rough_electron_barriers_at_the_semiconductors_upper_and_lower_faces_from_the_field_in_its_middle_eV": [0.26, 0.41], "k_mesh": [4, 4, 1], "largest_force_eV_per_angstrom": 0.1, "relaxation_settled": true, "thickest_mixed_layer_angstrom": 0.0, "contact_atoms": 35, "contact_atoms_over_3.6_angstrom_from_the_semiconductors": 23, "structure_from_the_learned_potential": {"lattice_angstrom": [[6.157, 0.0, 0.0], [0.0, 9.236, 0.0], [0.077, -2.478, 35.731]], "species": ["Ga", "Ga", "Ga", "Ga", "Y", "Ga", "Ga", "Ga", "Ga", "Ga", "Si", "Si", "Si", "Si", "Si", "Si", "C", "C", "C", "C", "C", "C", "Si", "Si", "Si", "Si", "Si", "Si", "C", "C", "C", "C", "C", "C", "Si", "Si", "Si", "Si", "Si", "Si", "C", "C", "C", "C", "C", "C", "Si", "Si", "Si", "Si", "Si", "Si", "C", "C", "C", "C", "C", "C", "Si", "Si", "Si", "Si", "Si", "Si", "C", "C", "C", "C", "C", "C", "Si", "Si", "Si", "Si", "Si", "Si", "C", "C", "C", "C", "C", "C", "Si", "Si", "Si", "Si", "Si", "Si", "C", "C", "C", "C", "C", "C", "Si", "Si", "Si", "Si", "Si", "Si", "C", "C", "C", "C", "C", "C", "Si", "Si", "Si", "Si", "Si", "Si", "C", "C", "C", "C", "C", "C", "Si", "Si", "Si", "Si", "Si", "Si", "C", "C", "C", "C", "C", "C", "Si", "Si", "Si", "Si", "Si", "Si", "Ga", "Ga", "Ga", "Ga", "Y", "Ga", "Ga", "Ga", "Ga", "Ga", "Y", "Ga", "Ga", "Ga", "Ga", "Ga", "Ga", "Y", "Ga", "Ga", "Ga", "Ga", "Ga", "Ga", "Y"], "cartesian_positions_angstrom": [[2.641, 6.508, -14.76], [3.139, 4.127, -14.339], [6.112, 6.172, -13.885], [6.107, 0.136, -13.639], [3.067, 1.352, -13.059], [4.384, 7.677, -12.749], [1.771, 7.772, -12.722], [1.33, 4.25, -12.558], [4.893, 4.28, -12.529], [-0.004, 1.952, -12.059], [4.952, 7.688, -10.351], [1.182, 7.678, -10.34], [1.745, 1.56, -10.333], [4.416, 1.566, -10.33], [1.901, 4.62, -10.279], [4.258, 4.624, -10.27], [1.539, 9.234, -9.292], [4.616, 9.238, -9.29], [1.537, 6.165, -9.27], [4.616, 6.172, -9.269], [1.562, 3.078, -9.235], [4.596, 3.082, -9.23], [0.001, 3.084, -8.187], [3.078, 9.216, -8.191], [6.156, 0.024, -8.184], [6.155, 6.137, -8.18], [3.077, 6.196, -8.175], [3.078, 3.075, -8.115], [-0.0, 7.701, -7.103], [0.0, 1.548, -7.088], [-0.0, 4.613, -7.084], [3.078, 1.518, -7.076], [3.077, 7.708, -7.077], [3.077, 4.641, -7.078], [4.622, 7.7, -5.993], [1.534, 7.701, -5.992], [4.62, 1.536, -5.989], [1.537, 1.536, -5.988], [4.619, 4.623, -5.989], [1.537, 4.624, -5.988], [1.54, 3.08, -4.903], [1.537, 6.162, -4.902], [1.536, 0.0, -4.9], [4.616, 3.08, -4.903], [4.62, 6.161, -4.902], [4.62, -0.0, -4.9], [3.079, 0.0, -3.81], [3.079, 3.079, -3.81], [3.079, 6.157, -3.81], [6.157, 0.0, -3.81], [6.157, 3.079, -3.81], [6.157, 6.157, -3.81], [3.079, 1.539, -2.721], [3.079, 4.618, -2.721], [3.079, 7.696, -2.721], [6.157, 1.539, -2.721], [6.157, 4.618, -2.721], [6.157, 7.696, -2.721], [4.618, 7.696, -1.633], [4.618, 1.539, -1.633], [4.618, 4.618, -1.633], [1.539, 7.696, -1.633], [1.539, 1.539, -1.633], [1.539, 4.618, -1.633], [4.618, 0.0, -0.544], [4.618, 3.079, -0.544], [4.618, 6.157, -0.544], [1.539, 0.0, -0.544], [1.539, 3.079, -0.544], [1.539, 6.157, -0.544], [0.0, 6.157, 0.544], [0.0, 0.0, 0.544], [0.0, 3.079, 0.544], [3.079, 6.157, 0.544], [3.079, 0.0, 0.544], [3.079, 3.079, 0.544], [0.0, 7.696, 1.633], [0.0, 1.539, 1.633], [0.0, 4.618, 1.633], [3.079, 7.696, 1.633], [3.079, 1.539, 1.633], [3.079, 4.618, 1.633], [1.539, 4.618, 2.721], [1.539, 7.696, 2.721], [1.539, 1.539, 2.721], [4.618, 4.618, 2.721], [4.618, 7.696, 2.721], [4.618, 1.539, 2.721], [1.539, 6.157, 3.81], [1.539, 0.0, 3.81], [1.539, 3.079, 3.81], [4.618, 6.157, 3.81], [4.618, 0.0, 3.81], [4.618, 3.079, 3.81], [3.079, 3.071, 4.898], [3.079, 6.156, 4.901], [3.079, 0.004, 4.897], [6.157, 3.072, 4.894], [6.157, 6.155, 4.899], [6.157, 0.004, 4.893], [6.157, 7.707, 5.982], [0.0, 4.604, 5.985], [3.079, 7.706, 5.989], [3.079, 4.606, 5.99], [0.0, 1.538, 5.994], [3.08, 1.537, 6.003], [1.536, 7.711, 7.067], [1.536, 4.595, 7.07], [4.622, 4.595, 7.071], [4.623, 7.71, 7.068], [1.534, 1.535, 7.09], [4.625, 1.534, 7.091], [1.529, 6.155, 8.119], [4.629, 6.155, 8.121], [1.533, 0.005, 8.197], [1.534, 3.062, 8.199], [4.625, 3.062, 8.199], [4.626, 0.004, 8.199], [3.078, 6.152, 9.161], [0.002, 6.154, 9.204], [3.079, 0.007, 9.28], [3.08, 3.056, 9.282], [0.002, 3.072, 9.307], [0.003, -0.004, 9.308], [3.079, 4.632, 10.263], [3.075, 7.674, 10.271], [0.002, 4.652, 10.348], [0.002, 7.658, 10.362], [0.002, 1.53, 10.432], [3.082, 1.523, 10.442], [4.574, 4.917, 11.345], [4.57, 7.378, 11.352], [1.586, 4.909, 11.354], [1.585, 7.37, 11.364], [4.626, 1.538, 11.554], [1.538, 1.543, 11.55], [4.846, 3.377, 13.19], [1.327, 3.365, 13.206], [4.811, 8.931, 13.282], [1.309, 8.967, 13.28], [3.108, 6.094, 13.778], [6.134, 6.765, 14.179], [3.105, 3.269, 15.09], [3.076, 8.707, 15.2], [4.841, 1.41, 15.359], [1.391, 1.409, 15.445], [0.03, 4.207, 15.862], [1.516, 6.934, 16.362], [3.207, 5.104, 16.685], [5.053, 6.829, 16.787], [4.385, 9.02, 17.611], [6.142, 1.601, 17.673], [1.494, 8.871, 17.878], [3.062, 2.448, 18.26], [1.545, 5.186, 18.62], [6.145, 3.365, 19.348], [4.348, 5.053, 19.0], [4.955, 7.238, 19.808], [3.16, 9.018, 19.838], [1.473, 7.148, 20.013], [0.076, 0.596, 20.711]]}, "structure_relaxed_in_r2scan": {"lattice_angstrom": [[6.157, 0.0, 0.0], [0.0, 9.236, 0.0], [0.025, -2.446, 35.644]], "species": ["Ga", "Ga", "Ga", "Ga", "Y", "Ga", "Ga", "Ga", "Ga", "Ga", "Si", "Si", "Si", "Si", "Si", "Si", "C", "C", "C", "C", "C", "C", "Si", "Si", "Si", "Si", "Si", "Si", "C", "C", "C", "C", "C", "C", "Si", "Si", "Si", "Si", "Si", "Si", "C", "C", "C", "C", "C", "C", "Si", "Si", "Si", "Si", "Si", "Si", "C", "C", "C", "C", "C", "C", "Si", "Si", "Si", "Si", "Si", "Si", "C", "C", "C", "C", "C", "C", "Si", "Si", "Si", "Si", "Si", "Si", "C", "C", "C", "C", "C", "C", "Si", "Si", "Si", "Si", "Si", "Si", "C", "C", "C", "C", "C", "C", "Si", "Si", "Si", "Si", "Si", "Si", "C", "C", "C", "C", "C", "C", "Si", "Si", "Si", "Si", "Si", "Si", "C", "C", "C", "C", "C", "C", "Si", "Si", "Si", "Si", "Si", "Si", "C", "C", "C", "C", "C", "C", "Si", "Si", "Si", "Si", "Si", "Si", "Ga", "Ga", "Ga", "Ga", "Y", "Ga", "Ga", "Ga", "Ga", "Ga", "Y", "Ga", "Ga", "Ga", "Ga", "Ga", "Ga", "Y", "Ga", "Ga", "Ga", "Ga", "Ga", "Ga", "Y"], "cartesian_positions_angstrom": [[3.009, 6.431, -14.649], [3.079, 4.004, -14.299], [6.151, 6.16, -13.909], [6.141, 0.086, -13.6], [3.066, 1.208, -13.048], [4.394, 7.636, -12.758], [1.743, 7.662, -12.743], [1.282, 4.21, -12.557], [4.875, 4.228, -12.557], [0.0, 1.92, -12.06], [4.952, 7.684, -10.352], [1.196, 7.681, -10.347], [1.717, 1.566, -10.325], [4.436, 1.569, -10.325], [1.883, 4.619, -10.278], [4.268, 4.62, -10.278], [1.544, 9.238, -9.296], [4.609, 9.24, -9.296], [1.535, 6.166, -9.268], [4.616, 6.168, -9.268], [1.56, 3.078, -9.23], [4.593, 3.08, -9.23], [-0.002, 3.082, -8.187], [3.077, 9.213, -8.193], [6.155, 0.024, -8.191], [6.154, 6.134, -8.184], [3.076, 6.193, -8.181], [3.077, 3.077, -8.115], [-0.002, 7.7, -7.106], [-0.001, 1.546, -7.086], [-0.002, 4.612, -7.081], [3.077, 1.517, -7.074], [3.077, 7.705, -7.075], [3.077, 4.64, -7.075], [4.623, 7.7, -5.995], [1.531, 7.7, -5.995], [4.619, 1.534, -5.989], [1.536, 1.534, -5.989], [4.617, 4.623, -5.989], [1.537, 4.623, -5.989], [1.54, 3.079, -4.902], [1.536, 6.161, -4.901], [1.536, -0.002, -4.898], [4.616, 3.078, -4.902], [4.62, 6.161, -4.901], [4.621, -0.001, -4.898], [3.079, 0.0, -3.81], [3.079, 3.079, -3.81], [3.079, 6.157, -3.81], [6.157, 0.0, -3.81], [6.157, 3.079, -3.81], [6.157, 6.157, -3.81], [3.079, 1.539, -2.721], [3.079, 4.618, -2.721], [3.079, 7.696, -2.721], [6.157, 1.539, -2.721], [6.157, 4.618, -2.721], [6.157, 7.696, -2.721], [4.618, 7.696, -1.633], [4.618, 1.539, -1.633], [4.618, 4.618, -1.633], [1.539, 7.696, -1.633], [1.539, 1.539, -1.633], [1.539, 4.618, -1.633], [4.618, 0.0, -0.544], [4.618, 3.079, -0.544], [4.618, 6.157, -0.544], [1.539, 0.0, -0.544], [1.539, 3.079, -0.544], [1.539, 6.157, -0.544], [0.0, 6.157, 0.544], [0.0, 0.0, 0.544], [0.0, 3.079, 0.544], [3.079, 6.157, 0.544], [3.079, 0.0, 0.544], [3.079, 3.079, 0.544], [0.0, 7.696, 1.633], [0.0, 1.539, 1.633], [0.0, 4.618, 1.633], [3.079, 7.696, 1.633], [3.079, 1.539, 1.633], [3.079, 4.618, 1.633], [1.539, 4.618, 2.721], [1.539, 7.696, 2.721], [1.539, 1.539, 2.721], [4.618, 4.618, 2.721], [4.618, 7.696, 2.721], [4.618, 1.539, 2.721], [1.539, 6.157, 3.81], [1.539, 0.0, 3.81], [1.539, 3.079, 3.81], [4.618, 6.157, 3.81], [4.618, 0.0, 3.81], [4.618, 3.079, 3.81], [3.079, 3.073, 4.904], [3.079, 6.158, 4.905], [3.079, 0.006, 4.901], [6.157, 3.073, 4.899], [6.157, 6.158, 4.902], [6.157, 0.005, 4.896], [6.158, 7.71, 5.985], [0.001, 4.608, 5.986], [3.079, 7.709, 5.992], [3.079, 4.61, 5.993], [0.001, 1.537, 5.994], [3.079, 1.537, 6.008], [1.535, 7.718, 7.076], [1.536, 4.603, 7.078], [4.623, 4.603, 7.077], [4.623, 7.718, 7.076], [1.531, 1.537, 7.099], [4.627, 1.538, 7.1], [1.53, 6.165, 8.128], [4.63, 6.165, 8.129], [1.533, 0.006, 8.206], [1.533, 3.07, 8.195], [4.627, 3.071, 8.195], [4.627, 0.006, 8.206], [3.08, 6.162, 9.174], [0.002, 6.165, 9.219], [3.08, 0.019, 9.296], [3.08, 3.058, 9.281], [0.002, 3.078, 9.312], [0.002, 0.004, 9.329], [3.08, 4.631, 10.251], [3.079, 7.685, 10.29], [0.002, 4.662, 10.348], [0.003, 7.661, 10.391], [0.002, 1.544, 10.426], [3.08, 1.539, 10.436], [4.567, 4.908, 11.352], [4.567, 7.378, 11.39], [1.594, 4.906, 11.352], [1.594, 7.376, 11.394], [4.629, 1.564, 11.56], [1.532, 1.563, 11.56], [4.862, 3.385, 13.187], [1.301, 3.382, 13.188], [4.837, 8.989, 13.256], [1.324, 8.993, 13.264], [3.083, 6.088, 13.704], [6.159, 6.758, 14.081], [3.084, 3.299, 15.014], [3.096, 8.687, 15.302], [4.797, 1.419, 15.328], [1.383, 1.415, 15.343], [0.017, 4.201, 15.854], [1.363, 6.874, 16.359], [3.102, 5.079, 16.653], [4.837, 6.872, 16.385], [4.587, 8.899, 17.728], [6.165, 1.594, 17.58], [1.534, 8.866, 17.766], [3.08, 2.396, 18.152], [1.69, 5.068, 18.764], [6.162, 3.342, 19.253], [4.435, 5.049, 18.823], [4.85, 7.146, 19.882], [3.101, 8.952, 19.769], [1.375, 7.134, 19.92], [0.026, 0.574, 20.611]]}}], "notes_on_the_results": {"notes": ["the search could add or remove atoms at the chemical potentials given, as if from a reservoir, and the interface energy includes what that gained; had the two crystals been their only source, with pure elements left over, the same cells would give 1.83 J/m², or less if those elements reacted in turn"]}, "run_times": ["structure search with the learned potential PET-MAD, 2 runs (110 to 161 atoms): 356 to 926 s each on 16 vCPUs (AMD EPYC, Intel Xeon).", "r²SCAN relaxation in our DFT code, 2 runs (110 to 161 atoms): 72 to 237 s each on 16 vCPUs (AMD EPYC).", "r²SCAN single point in our DFT code (110 atoms): 162 s on 16 vCPUs (AMD EPYC).", "r²SCAN single point in our DFT code (161 atoms): 122 s on 16 vCPUs (AMD EPYC)."]}